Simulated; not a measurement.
{"formula": "CeNpAsO", "space_group": "P2_1", "property": "Bader charges", "method": {"name": "r²SCAN+rVV10, with Bader's analysis of the density", "program": "our DFT code", "known_error": "In our tests on over 100 crystals, our DFT code's and VASP's mean charges of an element differed by 0.01 e in the median, and by about 0.3 e at most, in perchlorates, where our DFT code's match a calculation with all the electrons."}, "notes": ["A Bader charge is not an oxidation state: in a salt it's usually smaller, and in an alloy it also counts how the atoms share the space.", "Our own script averages the atoms' charges, and gives any maximum of the density on a bond between two like atoms of a non-metal or metalloid to those atoms.", "Electrons between the atoms, as in an electride, count as an atom's unless the density has a maximum there.", "The values leave out spin–orbit coupling.", "The remaining notes are on the crystal's structure and ground state.", "The crystal's relaxation began in space group Pmc2_1 with 8 atoms in the primitive cell, and didn't keep that symmetry.", "r²SCAN leaves the 4f electron of trivalent Ce at the Fermi level, which can make an insulator a metal. A partly filled 4f shell has several states in r²SCAN, and a calculation can end in one that is up to 0.1 eV per atom above the lowest.", "A partly filled 5f shell has several states in r²SCAN, and a calculation can end in one that is up to 0.1 eV per atom above the lowest, with another gap and another ranking of the magnetic orders. In our tests, r²SCAN's volumes for metals with moments on uranium, plutonium or americium ran from 6% too small to 15% too large. An order of the 5f electrons can distort a crystal far more here than it really does: in our tests it strained a cubic one by 3.5%.", "The ground state's moments on neptunium are the spins alone, without the orbital moments that spin–orbit coupling brings. The real moments on neptunium, and their order, may be quite different, and in many such metals they vanish.", "DFT can miss strong correlation in the 5f bands of neptunium, so the real states at the Fermi level may be quite different.", "r²SCAN+rVV10 can give a metal moments that are too large, or that the real one lacks, and can choose the wrong order."], "caution": "The crystal's structure or ground state is in some doubt; see the notes after the results.", "structure": {"cell": {"a": 4.064, "b": 6.104, "c": 7.974, "beta": 104.26}, "sites": [["Ce", "2a", 0.1725, 0, 0.3385], ["Np", "2a", 0.435, 0.934, 0.8873], ["As", "2a", 0.1887, 0.5001, 0.3703], ["O", "2a", 0.4174, 0.575, 0.8364]], "relaxed_in": "r²SCAN+rVV10", "starting_structure": "a calculated one from the Open Quantum Materials Database"}, "values": {"mean_charges_e": {"Ce": 1.7, "Np": 1.36, "As": -1.66, "O": -1.39}, "mean_basin_volumes_Å3": {"Ce": 21.7, "Np": 27.4, "As": 32.5, "O": 14.2}}, "ground_state": {"method": "r²SCAN+rVV10", "program": "our DFT code", "energy_above_hull_meV_per_atom": 163, "magnetic_order": "ferromagnetic"}, "notes_on_the_results": {"notes": ["The remaining notes are on the crystal's structure and ground state.", "Relaxing the crystal in its magnetic order failed or led to another order, so its structure is not its own minimum."]}, "run_times": {"this_property": ["Our DFT code, r²SCAN+rVV10 single point with Bader charges (16 atoms, 240 k-points, spin-polarised): 24 min on 32 vCPUs (Intel Xeon)."]}}